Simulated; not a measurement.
{"defect": "interstitial O", "place": "0.0 Å into the amorphous Al₂SiO₅ from interface 2, the N face, (000-1), of GaN under Al₂SiO₅", "stack": "Al₂SiO₅ on GaN(0001)", "series": ["interstitial O in a stack of Al₂SiO₅ on GaN(0001), by its depth at interface 2, the N face, (000-1), of GaN under Al₂SiO₅"], "model": "The clean cell has 275 atoms and is 11.5 × 11.5 Å in the plane. It repeats 13 Å of GaN and 11 Å of amorphous Al₂SiO₅, with no vacuum. The cell is a periodic stack of 13 Å of GaN(0001), at its own r²SCAN lattice in the plane, and 11 Å of amorphous Al₂SiO₅, of about 2.8 g/cm³. The channel's two faces have 14 Ga–O, 7 N–Al, 5 N–Si, 3 N–H and 1 Ga–H bonds. The film has just enough oxygen to close every shell. The learned potentials NEP89 and PET-MAD melted the film and cooled it over about 110 ps, with restraints that kept the faces' chosen bonds, the layers and a small dipole, and kept it from crystallising. It was chosen from several such quenches for a clean gap and a weak field in the channel, in r²SCAN. r²SCAN made and undid 12 defects in it, to let it settle, and relaxed its atoms and its period. A real interface has many local structures, and this is only one model.", "method": "Plane-wave PAW DFT in our DFT code, with waves that fade out about a cutoff of 510 eV and end at 561, the one k-point (¼, ¼, ¼) and 0.01 eV of Gaussian smearing. The meta-GGA r²SCAN and the screened hybrid HSE06 each relaxed all the atoms, at a fixed lattice. The learned potential PET-MAD, which knows no charge, relaxed 80 starts near this site and proposed 28 forms. Rough neutral single points, and then the relaxed states' orbitals, suggested which charges could be stable with the Fermi level between about -0.9 and 4.8 eV on HSE06's scale below. No charge past ±4 was tried, nor past ±2 in a cell that differs from the clean one only by an O atom or an added H. r²SCAN relaxed the likeliest forms, and some that were built by rule, with the charge +2, +1, 0, −1 or −2. In each charge that it held, it also relaxed any new form among the lowest two that another learned potential found from those forms and 32 or more distortions. That search had two rounds, whose starts and forms are counted together, repeats included. The second had more and other distortions, and handed up to twice as many forms to r²SCAN. HSE06 relaxed the lowest of them and further starts, with the charge +2, +1, 0, −1 or −2. Each charge's lowest state was then solved again, in every functional, with a free spin and a search for lower electronic states. A charge counts only if it stays at the defect. Its periodic images are removed by this study's own solution of Komsa and Pasquarello's model, with a Gaussian charge and a fitted dipole between layers of calculated permittivity, lined up at the far atoms. As a check, HSE06 relaxed each state again in a cell of twice the area, without that search. A layer's band edges are calculated apart, in the same functional on a k-mesh, and lined up by the potential at its inner atoms. They are the bulk material's, and lack a thin layer's confinement, though a monolayer's are those of the lone sheet. A crystal's have r²SCAN's shift from spin–orbit coupling, which nothing else has, and a glass's lie in the tails of its bands. No energy has vibrations or temperature.", "known_errors": "Against 10 measured levels of dangling bonds at Si and SiC under SiO₂, HSE06 was 0.58 eV off on average (28% of the gap). That failed our check, as it did no better between like cases than predicting no change. On Si its +1/0 levels were on average 0.31 eV too low (28%), and its 0/−1 levels 0.13 eV too high (12%). On SiC those of a C adatom over a second-layer C, which may not be the measured centre, were 2.01 eV too high (62%). On the hollow site, which was tried afterwards, its +1/0 level was 0.43 eV too low (13%), and its 0/−1 level 0.92 eV too high (28%). Against 46 measured levels of main-group defects in bulk crystals, placed in the middle of such stacks' channels, HSE06 gave a value for 43, and was 0.13 eV off on average (7% of the gap). That missed our marks, but beat predicting no change between like cases. Against 24 measured levels of transition metals placed likewise, HSE06 was 0.18 eV off on average (13% of the gap). That passed our check. Against 9 measured levels in insulators, which are less surely assigned, HSE06 gave a value for 7, and was 0.54 eV off on average (8% of the insulator's calculated gap), mostly too low. That missed our marks, but beat predicting no change between like cases. Against 36 measured valence offsets at insulators, HSE06 was 0.73 eV off on average (36% of their size), mostly too low. That missed our marks, but beat predicting no change between like cases. HSE06's isotropic hyperfine couplings were a median of 22% from 9 measured ones. That missed our marks, but beat predicting no change between like cases. A 4×4 k-mesh moved r²SCAN's formation energies of seven defects by up to 0.03 eV (about 1%) in a stack on Si that is 12 Å wide, and a Si vacancy's by 0.18 eV (about 5%) in one of 11 Å. The search for forms had one round unless the method says two, and it can miss a lower one, above all in a glass. After one round, a harder search put some charge over 0.1 eV lower in r²SCAN in 18 of 70 random defects, by 0.55 eV on average (19% of those formation energies) and up to 1.3. After two, a third round did so in 8 of 50 others, by 0.47 eV on average (23% of those formation energies) and up to 1.0. A state with fewer than two unpaired electrons had our DFT code's light search for lower electronic states, and its standard one lowered none of 180 such states. In 139 defects, VASP's r²SCAN levels on the same structures differed by 0.02 eV on average (0.8% of the first layer's HSE06 gap).", "notes": ["In HSE06 these atoms have left their sites in the clean stack, by up to 2.8 Å: in charge +2, N9. The energies and levels of such a charge include that rearrangement.", "In HSE06's charge +2 the added atom has displaced one of the stack's own, which leaves O242 as the interstitial. ", "The defect may have further levels in its own layer's wider gap, since a charge whose orbital lies in the bands of GaN can't be kept on it here.", "In charge +2 it lies 1.1 Å into the amorphous Al₂SiO₅ from interface 2, the N face, (000-1), of GaN under Al₂SiO₅.", "In charge +1 it lies 1.2 Å into the GaN from interface 2, the N face, (000-1), of GaN under Al₂SiO₅.", "In the cell of twice the area, the stack rearranged far from the defect in charge +2, so that gives no check."], "conventions": "Edges, levels and orbitals count from each functional's own valence edge of GaN, where that layer comes nearest to the defect. A formation energy has the Fermi level there, and exchanges atoms with O₂ molecules. Atoms keep their numbers in the clean stack. The near atoms' places count from the defect's centre, with z across the layers. Each is at its periodic image nearest that, so a bond may cross the cell's edge. An IAO charge is an atom's charge in our DFT code's intrinsic atomic orbitals. A distortion includes any shift of whole layers against each other, which so small a cell can exaggerate.", "band_edges_eV": {"HSE06": {"GaN": {"valence": 0.0, "conduction": 3.21}, "amorphous Al₂SiO₅": {"valence": -0.95, "conduction": 4.77}}, "HISS": {"GaN": {"valence": 0.0, "conduction": 4.06}, "amorphous Al₂SiO₅": {"valence": -1.19, "conduction": 5.57}}, "TASK": {"GaN": {"valence": 0.0, "conduction": 3.11}, "amorphous Al₂SiO₅": {"valence": -0.77, "conduction": 5.75}}, "r²SCAN": {"GaN": {"valence": 0.0, "conduction": 2.36}, "amorphous Al₂SiO₅": {"valence": -0.71, "conduction": 3.91}}, "G₀W₀ from HSE06, in the bulk crystal, on HSE06's scale, with no like correction to the defect's levels": {"known_error": "G₀W₀'s edges aren't shown to be better than the hybrids'. It has no vertex terms or vibrations, its gap of Si is 1.41 eV, or 26% over the 1.12 measured at room temperature, and a start from r²SCAN made seven crystals' gaps 6 to 15% narrower.", "GaN": {"valence": -0.8, "conduction": 3.11}}}, "lowest held charges as the Fermi level rises through the gap of GaN": {"HSE06": ["+2", "0", "−2"], "HISS": ["+2", "0", "−2"], "TASK": ["+2", "0", "−2"], "r²SCAN": ["+2", "0", "−2"]}, "charge_transition_levels": [{"charges": "+2/+1", "eV": {"HSE06": 2.81, "HISS": 2.95, "TASK": 2.52, "r²SCAN": 2.15}, "against GaN": {"in the gap": ["HSE06", "HISS", "TASK", "r²SCAN"]}, "in_HSE06": {"both_charges_can_be_the_lowest": false, "note": "The two charges differ in their bonds, so the distortion and any relaxation energy include that rebonding, which may have a barrier.", "from the edges of GaN, eV": {"over_valence": 2.81, "under_conduction": 0.4}, "from the edges of amorphous Al₂SiO₅, eV": {"over_valence": 3.76, "under_conduction": 1.96}}}, {"charges": "+2/0", "eV": {"HSE06": 1.52, "HISS": 1.74, "TASK": 1.1, "r²SCAN": 0.93}, "against GaN": {"in the gap": ["HSE06", "HISS", "TASK", "r²SCAN"]}, "in_HSE06": {"both_charges_can_be_the_lowest": true, "note": "The two charges differ in their bonds, so the distortion and any relaxation energy include that rebonding, which may have a barrier.", "from the edges of GaN, eV": {"over_valence": 1.52, "under_conduction": 1.69}, "from the edges of amorphous Al₂SiO₅, eV": {"over_valence": 2.46, "under_conduction": 3.25}}}, {"charges": "+1/0", "eV": {"HSE06": 0.22, "HISS": 0.53, "TASK": -0.32, "r²SCAN": -0.3}, "against GaN": {"in the gap": ["HSE06", "HISS"], "under the valence edge": ["TASK", "r²SCAN"]}, "in_HSE06": {"both_charges_can_be_the_lowest": false, "mass_weighted_distortion_angstrom_root_u": 9.0, "note": "The two charges differ in their bonds, so the distortion and any relaxation energy include that rebonding, which may have a barrier.", "from the edges of GaN, eV": {"over_valence": 0.22, "under_conduction": 2.99}, "from the edges of amorphous Al₂SiO₅, eV": {"over_valence": 1.17, "under_conduction": 4.54}, "at the fixed atoms of charge +1": {"vertical_level_eV": 2.39, "relaxation_energy_eV": 2.16}, "eV in a cell of twice the area": 0.22}}, {"charges": "0/−1", "eV": {"HSE06": 2.95, "HISS": 3.33, "TASK": 2.21, "r²SCAN": 2.14}, "against GaN": {"in the gap": ["HSE06", "HISS", "TASK", "r²SCAN"]}, "in_HSE06": {"both_charges_can_be_the_lowest": false, "mass_weighted_distortion_angstrom_root_u": 4.2, "note": "The two charges differ in their bonds, so the distortion and any relaxation energy include that rebonding, which may have a barrier.", "from the edges of GaN, eV": {"over_valence": 2.95, "under_conduction": 0.26}, "from the edges of amorphous Al₂SiO₅, eV": {"over_valence": 3.9, "under_conduction": 1.82}, "at the fixed atoms of charge −1": {"vertical_level_eV": 0.14, "relaxation_energy_eV": 2.81}, "eV in a cell of twice the area": 2.96}}, {"charges": "0/−2", "eV": {"HSE06": 2.61, "HISS": 2.98, "TASK": 2.11, "r²SCAN": 1.98}, "against GaN": {"in the gap": ["HSE06", "HISS", "TASK", "r²SCAN"]}, "in_HSE06": {"both_charges_can_be_the_lowest": true, "mass_weighted_distortion_angstrom_root_u": 8.8, "note": "The two charges differ in their bonds, so the distortion and any relaxation energy include that rebonding, which may have a barrier.", "from the edges of GaN, eV": {"over_valence": 2.61, "under_conduction": 0.6}, "from the edges of amorphous Al₂SiO₅, eV": {"over_valence": 3.56, "under_conduction": 2.15}, "eV in a cell of twice the area": 2.64}}, {"charges": "−1/−2", "eV": {"HSE06": 2.28, "HISS": 2.64, "TASK": 2.01, "r²SCAN": 1.81}, "against GaN": {"in the gap": ["HSE06", "HISS", "TASK", "r²SCAN"]}, "in_HSE06": {"both_charges_can_be_the_lowest": false, "note": "The two charges differ in their bonds, so the distortion and any relaxation energy include that rebonding, which may have a barrier.", "from the edges of GaN, eV": {"over_valence": 2.28, "under_conduction": 0.93}, "from the edges of amorphous Al₂SiO₅, eV": {"over_valence": 3.23, "under_conduction": 2.49}, "at the fixed atoms of charge −1": {"vertical_level_eV": 3.8, "relaxation_energy_eV": 1.52}, "at the fixed atoms of charge −2": {"vertical_level_eV": 1.09, "relaxation_energy_eV": 1.19}, "eV in a cell of twice the area": 2.33}}], "U = E(q+1) + E(q−1) − 2E(q), in eV, by q": {"+1": {"HSE06": -2.59, "HISS": -2.42, "TASK": -2.84, "r²SCAN": -2.45}, "0": {"HSE06": 2.73, "HISS": 2.79, "TASK": 2.53, "r²SCAN": 2.44}, "−1": {"HSE06": -0.67, "HISS": -0.69, "TASK": -0.2, "r²SCAN": -0.33}}, "charge_states": [{"charge": "+2", "formation_energy_eV": {"HSE06": -3.24, "HISS": -4.05, "r²SCAN": -2.16}, "in_HSE06": {"net_spin_moment_mu_B": 0, "atoms": [{"atom": "O276", "bonds_angstrom": {"Ga27": 1.943, "Ga23": 1.962, "Ga22": 2.027, "Al220": 2.031}, "bond_angles_degrees": [103.0, 103.6, 109.9, 110.9, 114.6, 114.6], "iao_charge": -0.72}, {"atom": "N9", "bonds_angstrom": {"O242": 1.422, "N12": 1.495, "Al181": 1.904, "Al220": 2.284}, "bond_angles_degrees": [86.0, 104.9, 108.4, 112.6, 114.9, 122.8], "iao_charge": -0.27, "iao_charge_in_the_clean_stack": -0.9}, {"atom": "Ga22", "bonds_angstrom": {"N8": 1.892, "N37": 1.947, "N4": 1.985, "O276": 2.027}, "bond_angles_degrees": [102.3, 106.5, 109.9, 111.1, 113.1, 113.8], "iao_charge": 0.91, "iao_charge_in_the_clean_stack": 0.85}, {"atom": "Ga23", "bonds_angstrom": {"N2": 1.898, "N5": 1.908, "N38": 1.908, "O276": 1.962}, "bond_angles_degrees": [108.3, 108.3, 108.7, 109.8, 110.1, 111.5], "iao_charge": 0.94, "iao_charge_in_the_clean_stack": 0.88}, {"atom": "Ga27", "bonds_angstrom": {"N42": 1.91, "N12": 1.921, "O276": 1.943, "N6": 1.951}, "bond_angles_degrees": [101.2, 105.5, 108.2, 110.3, 111.3, 118.7], "iao_charge": 0.91, "iao_charge_in_the_clean_stack": 0.85}, {"atom": "N12", "bonds_angstrom": {"N9": 1.495, "Ga27": 1.921, "Ga26": 1.994, "Ga30": 2.033}, "bond_angles_degrees": [96.7, 105.0, 106.4, 108.0, 114.5, 126.4], "iao_charge": -0.55, "iao_charge_in_the_clean_stack": -0.92}, {"atom": "Al181", "bonds_angstrom": {"O224": 1.689, "O213": 1.782, "O200": 1.791, "N9": 1.904}, "bond_angles_degrees": [99.0, 99.2, 103.3, 105.6, 121.3, 130.9], "iao_charge": 1.31, "iao_charge_in_the_clean_stack": 1.29}, {"atom": "Al178", "bonds_angstrom": {"O219": 1.739, "O218": 1.781, "O216": 1.836, "O185": 1.883}, "bond_angles_degrees": [89.2, 99.2, 103.9, 116.8, 117.9, 129.6], "iao_charge": 1.38, "iao_charge_in_the_clean_stack": 1.35}], "new_bonds_angstrom": {"N9–N12": 1.49, "N9–Al181": 1.9, "N9–O242": 1.42, "Ga22–O276": 2.03, "Ga23–O276": 1.96, "Ga27–O276": 1.94, "Al181–O200": 1.79, "O191–Si205": 1.78, "Al220–O276": 2.03}, "broken_bonds_angstrom": {"N9–Ga22": 3.68, "N9–Ga23": 4.74, "N9–Ga27": 2.57, "N12–Al181": 2.84, "Al178–O241": 2.94, "Al181–O242": 2.3, "O191–Al230": 2.34, "O210–Al231": 3.19, "O219–Al222": 2.57, "Al220–O242": 2.99, "O239–Si269": 2.82}, "largest_move_of_a_host_atom_angstrom": {"within 5 Å": 2.84, "beyond": 0.58}, "localised_orbitals": [{"eV": -0.12, "spin": "both", "filling": 1.0, "share_on_the_near_atoms": 0.56, "largest_shares": {"N9": 0.34, "O242": 0.21, "N12": 0.14}}], "included_correction_for_periodic_images_eV": 0.21, "near_atoms_angstrom": {"N4": [0.57, -0.4, 0.75], "Si269": [1.06, -0.55, -1.02], "Ga19": [-0.73, 0.85, 1.6], "O239": [-1.71, -1.01, -1.24], "O268": [-1.26, 1.62, -1.14], "O180": [0.45, -0.01, -2.37], "Si262": [-2.28, 0.42, -0.78], "N14": [-2.5, 0.35, 0.98], "Ga18": [0.07, -2.2, 1.62], "O273": [2.59, 0.09, -0.93], "Ga22": [2.32, 0.0, 1.58], "O210": [1.44, -2.1, -1.26], "Si221": [-0.18, 2.75, -0.74], "N5": [-0.32, 2.68, 1.03], "O204": [1.3, 2.36, -1.11], "Al231": [-1.67, -2.72, -0.93], "O276": [2.78, 1.9, 1.07], "Al220": [2.99, 1.82, -0.95], "Ga23": [1.4, 3.15, 1.7], "N8": [3.61, -1.26, 1.0], "O224": [-3.68, 0.87, -1.34], "N37": [2.27, 0.09, 3.53], "Ga30": [-3.92, 1.57, 1.53], "N38": [1.4, 3.13, 3.61], "O218": [-0.26, -0.74, -5.08], "N9": [5.14, 1.2, -0.47], "N2": [1.81, 4.91, 1.11], "O242": [5.3, -0.07, -1.07], "Ga27": [4.53, 2.5, 1.66], "Ga26": [5.31, -0.7, 1.63], "Al181": [-5.03, 1.81, -1.71], "N12": [5.67, 1.13, 0.93], "O216": [2.04, -3.06, -4.87], "Al178": [0.71, -2.11, -5.69], "N42": [4.48, 2.41, 3.57], "O200": [-4.98, 1.69, -3.5], "O213": [-5.08, 3.55, -1.35], "N6": [4.91, 4.22, 0.82], "O219": [-0.34, -3.48, -5.52], "O185": [1.02, -1.49, -7.45]}}, "higher_forms_without_the_electronic_search": {"r²SCAN": [{"eV_higher": 0.75, "net_spin_moment_mu_B": 0, "new_bonds_angstrom": {"N9–N12": 1.26, "N9–Al181": 2.12, "Ga22–O276": 1.96, "Ga23–O276": 1.94, "Ga27–O276": 1.88, "Al181–O200": 1.86, "O191–Si205": 1.92}, "broken_bonds_angstrom": {"N9–Ga22": 3.79, "N9–Ga23": 4.63, "N9–Al220": 3.21, "N12–Ga27": 2.59, "N12–Al181": 2.92, "O239–Si269": 2.63}}, {"eV_higher": 0.81, "net_spin_moment_mu_B": 0, "new_bonds_angstrom": {"N9–N12": 1.24, "N9–Ga26": 1.89, "Ga22–O276": 1.99, "Ga23–O276": 1.92, "Ga27–O276": 1.94, "Al181–O200": 1.8}, "broken_bonds_angstrom": {"N9–Ga22": 3.05, "N9–Ga23": 4.52, "N9–Al220": 3.53, "N12–Ga26": 2.86, "N12–Al181": 2.97, "O171–Al174": 2.5}}, {"eV_higher": 3.56, "net_spin_moment_mu_B": 0, "new_bonds_angstrom": {"N4–O276": 1.32, "Ga19–O276": 1.95, "Ga22–O276": 2.01, "Al231–O256": 2.1}, "broken_bonds_angstrom": {"N4–Ga19": 2.7, "N4–Ga22": 2.79}}, {"eV_higher": 3.61, "net_spin_moment_mu_B": 0, "new_bonds_angstrom": {"N9–O276": 1.31, "Ga22–O276": 2.0, "Ga23–O276": 1.97}, "broken_bonds_angstrom": {"N9–Ga22": 2.59, "N9–Ga23": 2.83}}]}}, {"charge": "+1", "formation_energy_eV": {"HSE06": -0.43, "HISS": -1.1, "r²SCAN": -0.01}, "in_HSE06": {"net_spin_moment_mu_B": 1, "atoms": [{"atom": "O276", "bonds_angstrom": {"N4": 1.351, "Ga18": 1.966, "Ga22": 1.984}, "bond_angles_degrees": [112.5, 116.2, 131.3], "iao_charge": -0.41}, {"atom": "N4", "bonds_angstrom": {"O276": 1.351, "Si269": 1.835, "Ga19": 1.974}, "bond_angles_degrees": [99.9, 108.1, 152.0], "iao_charge": -0.25, "iao_charge_in_the_clean_stack": -0.87}, {"atom": "Ga18", "bonds_angstrom": {"N3": 1.87, "N13": 1.88, "N33": 1.888, "O276": 1.966}, "bond_angles_degrees": [97.5, 99.1, 110.5, 112.8, 115.2, 118.4], "iao_charge": 0.9, "iao_charge_in_the_clean_stack": 0.84}, {"atom": "Ga22", "bonds_angstrom": {"N8": 1.866, "N9": 1.89, "N37": 1.92, "O276": 1.984}, "bond_angles_degrees": [96.6, 97.7, 112.2, 114.3, 115.1, 117.7], "iao_charge": 0.9, "iao_charge_in_the_clean_stack": 0.85}], "new_bonds_angstrom": {"N4–O276": 1.35, "Ga18–O276": 1.97, "Ga22–O276": 1.98}, "broken_bonds_angstrom": {"N4–Ga18": 2.83, "N4–Ga22": 2.8}, "largest_move_of_a_host_atom_angstrom": {"within 5 Å": 0.69, "beyond": 0.21}, "hirshfeld_spins": {"N4": 0.64, "O276": 0.14}, "hyperfine_couplings_MHz": [{"atom": "N4", "isotope": "N-14", "isotropic": 39.4, "principal_values": [-2.4, -0.7, 121.2]}, {"atom": "O276", "isotope": "O-17", "isotropic": -12.6, "principal_values": [-63.6, 11.6, 14.3]}, {"atom": "Ga18", "isotope": "Ga-69", "isotropic": 28.3, "principal_values": [19.5, 20.0, 45.2]}, {"atom": "Si269", "isotope": "Si-29", "isotropic": 28.7, "principal_values": [27.8, 28.2, 30.2]}], "localised_orbitals": [{"eV": 1.98, "spin": "down", "filling": 0.0, "share_on_the_near_atoms": 0.86, "largest_shares": {"N4": 0.62, "O276": 0.13}}], "included_correction_for_periodic_images_eV": 0.12, "near_atoms_angstrom": {"N4": [0.09, -0.02, 0.4], "Si269": [0.55, -0.52, -1.3], "O276": [0.82, -0.77, 1.27], "Ga19": [-0.98, 1.03, 1.68], "O239": [-1.71, -0.89, -1.17], "O273": [2.15, -0.26, -1.04], "O210": [0.41, -2.14, -1.2], "O204": [1.02, 2.07, -1.18], "O268": [-1.66, 1.73, -1.06], "Si262": [-2.53, 0.4, -0.71], "O180": [0.17, 0.04, -2.7], "Si221": [-0.37, 2.69, -0.73], "N14": [-2.64, 0.37, 1.06], "N5": [-0.4, 2.74, 1.05], "Ga18": [0.02, -2.48, 1.81], "Ga22": [2.55, 0.07, 1.73], "Al231": [-1.45, -2.66, -1.0], "N13": [-1.65, -2.73, 0.98], "N9": [2.74, 1.8, 0.97], "N8": [3.67, -1.23, 1.0], "N3": [1.35, -3.6, 1.12], "N37": [2.31, 0.07, 3.63], "N33": [0.06, -2.25, 3.69]}}, "change of HSE06's formation energy in a cell of twice the area, eV": -0.01, "higher_forms_without_the_electronic_search": {"r²SCAN": [{"eV_higher": 0.47, "net_spin_moment_mu_B": 1, "new_bonds_angstrom": {"N4–O239": 1.44, "Ga18–O276": 1.91, "Ga19–O276": 1.9, "Ga22–O276": 1.91, "O217–Al222": 2.16, "O219–Al232": 2.24, "Al231–O256": 2.1}, "broken_bonds_angstrom": {"N4–Ga18": 3.28, "N4–Ga19": 2.57, "N4–Ga22": 3.79, "Al174–O211": 2.5, "Al178–O241": 2.79, "O219–Al222": 2.8, "O239–Si269": 2.5}}, {"eV_higher": 0.59, "net_spin_moment_mu_B": 1, "new_bonds_angstrom": {"N4–O276": 1.35, "Ga19–O276": 1.92, "Ga22–O276": 1.97, "Al231–O256": 2.13}, "broken_bonds_angstrom": {"N4–Ga19": 2.66, "N4–Ga22": 2.81}}, {"eV_higher": 0.65, "net_spin_moment_mu_B": 1, "new_bonds_angstrom": {"N9–O276": 1.37, "Ga22–O276": 1.93, "Ga23–O276": 1.9}, "broken_bonds_angstrom": {"N9–Ga22": 2.58, "N9–Ga23": 2.79}}, {"eV_higher": 2.23, "net_spin_moment_mu_B": 1, "new_bonds_angstrom": {"O204–O276": 1.34, "Al220–O276": 2.17, "Si221–O276": 1.77}, "broken_bonds_angstrom": {"O204–Al220": 2.81, "O204–Si221": 2.54}}]}}, {"charge": "0", "formation_energy_eV": {"HSE06": -0.2, "HISS": -0.57, "r²SCAN": -0.31}, "in_HSE06": {"net_spin_moment_mu_B": 0, "atoms": [{"atom": "O276", "bonds_angstrom": {"N4": 1.446, "Si269": 1.643}, "bond_angles_degrees": [120.5], "iao_charge": -0.56}, {"atom": "N4", "bonds_angstrom": {"O276": 1.446, "Ga19": 1.957, "Ga18": 1.958, "Ga22": 1.961}, "bond_angles_degrees": [79.4, 113.3, 114.2, 114.3, 115.1, 116.0], "iao_charge": -0.49, "iao_charge_in_the_clean_stack": -0.87}, {"atom": "Si269", "bonds_angstrom": {"O180": 1.55, "O273": 1.615, "O210": 1.617, "O276": 1.643}, "bond_angles_degrees": [98.9, 104.2, 108.8, 112.1, 112.9, 118.7], "iao_charge": 1.81, "iao_charge_in_the_clean_stack": 1.7}, {"atom": "O239", "bonds_angstrom": {"Si262": 1.594, "Al231": 1.759}, "bond_angles_degrees": [146.8], "iao_charge": -0.93, "iao_charge_in_the_clean_stack": -0.89}], "new_bonds_angstrom": {"N4–O276": 1.45, "Si269–O276": 1.64}, "broken_bonds_angstrom": {"N4–Si269": 2.68, "O239–Si269": 2.6}, "largest_move_of_a_host_atom_angstrom": {"within 5 Å": 0.44, "beyond": 0.14}, "included_correction_for_periodic_images_eV": 0.0, "near_atoms_angstrom": {"O276": [0.0, 0.0, 0.0], "N4": [0.5, -0.42, 1.29], "Si269": [0.67, -0.59, -1.38], "Ga19": [-0.85, 0.9, 1.83], "O273": [2.22, -0.26, -1.06], "O239": [-1.9, -1.0, -1.3], "O210": [0.44, -2.19, -1.28], "Si262": [-2.48, 0.36, -0.71], "O268": [-1.65, 1.7, -1.12], "O204": [1.07, 2.15, -1.24], "Si221": [-0.35, 2.61, -0.72], "O180": [0.22, 0.0, -2.74], "N14": [-2.54, 0.34, 1.08], "N5": [-0.37, 2.62, 1.08], "Ga18": [0.04, -2.27, 1.74], "Ga22": [2.36, 0.06, 1.66], "Al231": [-1.47, -2.68, -0.99]}}, "change of HSE06's formation energy in a cell of twice the area, eV": -0.01, "higher_forms_without_the_electronic_search": {"r²SCAN": [{"eV_higher": 0.96, "net_spin_moment_mu_B": 0, "new_bonds_angstrom": {"N4–O276": 1.47, "Ga18–O276": 1.88, "Ga22–O276": 1.89}, "broken_bonds_angstrom": {"N4–Ga18": 2.78, "N4–Ga22": 2.79, "O239–Si269": 2.54}}, {"eV_higher": 1.04, "net_spin_moment_mu_B": 0, "new_bonds_angstrom": {"N4–O276": 1.47, "O191–Si205": 1.9, "Al229–O273": 2.13, "Si269–O276": 1.64}, "broken_bonds_angstrom": {"N4–Si269": 2.76, "Al178–O241": 2.41, "O219–Al222": 2.63, "Al220–O236": 2.61, "Al220–O273": 3.67, "O239–Si269": 2.98}}, {"eV_higher": 1.45, "net_spin_moment_mu_B": 0, "new_bonds_angstrom": {"N4–O276": 1.48, "Ga19–O276": 1.94, "Ga22–O276": 1.82}, "broken_bonds_angstrom": {"N4–Ga22": 3.03}}, {"eV_higher": 1.76, "net_spin_moment_mu_B": 0, "new_bonds_angstrom": {"N9–O276": 1.47, "Ga23–O276": 1.78, "Ga27–O276": 2.05}, "broken_bonds_angstrom": {"N9–Ga23": 2.95}}, {"eV_higher": 1.83, "net_spin_moment_mu_B": 0, "new_bonds_angstrom": {"N9–O276": 1.47, "Ga23–O276": 1.78, "Ga27–O276": 2.13}, "broken_bonds_angstrom": {"N9–Ga23": 3.02}}]}}, {"charge": "−1", "formation_energy_eV": {"HSE06": 2.74, "HISS": 2.76, "r²SCAN": 1.83}, "in_HSE06": {"net_spin_moment_mu_B": 1, "atoms": [{"atom": "O276", "bonds_angstrom": {"Si269": 1.587, "Ga19": 2.044}, "bond_angles_degrees": [153.8], "iao_charge": -0.84}, {"atom": "N4", "bonds_angstrom": {"Ga18": 1.878, "Ga22": 1.882, "Ga19": 1.913}, "bond_angles_degrees": [116.9, 117.7, 124.8], "iao_charge": -0.66, "iao_charge_in_the_clean_stack": -0.87}, {"atom": "Si269", "bonds_angstrom": {"O180": 1.561, "O276": 1.587, "O273": 1.633, "O210": 1.639}, "bond_angles_degrees": [104.6, 107.8, 109.4, 109.5, 109.5, 115.4], "iao_charge": 1.79, "iao_charge_in_the_clean_stack": 1.7}, {"atom": "O239", "bonds_angstrom": {"Si262": 1.61, "Al231": 1.755}, "bond_angles_degrees": [141.2], "iao_charge": -0.93, "iao_charge_in_the_clean_stack": -0.89}], "new_bonds_angstrom": {"Ga19–O276": 2.04, "Si269–O276": 1.59}, "broken_bonds_angstrom": {"N4–Si269": 2.96, "O239–Si269": 2.65}, "largest_move_of_a_host_atom_angstrom": {"within 5 Å": 0.82, "beyond": 0.19}, "hirshfeld_spins": {"N4": 0.64, "O276": 0.17}, "hyperfine_couplings_MHz": [{"atom": "O276", "isotope": "O-17", "isotropic": -61.2, "principal_values": [-125.4, -29.3, -28.9]}, {"atom": "N4", "isotope": "N-14", "isotropic": 38.2, "principal_values": [1.5, 1.6, 111.5]}, {"atom": "Ga18", "isotope": "Ga-69", "isotropic": -93.9, "principal_values": [-97.5, -94.6, -89.5]}, {"atom": "Ga22", "isotope": "Ga-69", "isotropic": -90.0, "principal_values": [-93.6, -90.4, -86.0]}], "localised_orbitals": [{"eV": 0.43, "spin": "up", "filling": 1.0, "share_on_the_near_atoms": 0.75, "largest_shares": {"N4": 0.34, "O276": 0.26, "N37": 0.07, "O268": 0.06}}, {"eV": 3.64, "spin": "down", "filling": 0.0, "share_on_the_near_atoms": 0.8, "largest_shares": {"N4": 0.56, "O276": 0.15}}], "included_correction_for_periodic_images_eV": 0.13, "near_atoms_angstrom": {"O276": [-0.28, 0.29, -0.22], "Si269": [0.58, -0.49, -1.31], "N4": [0.61, -0.52, 1.65], "Ga19": [-0.76, 0.82, 1.7], "O273": [2.16, -0.22, -0.98], "O210": [0.38, -2.1, -1.11], "Si262": [-2.43, 0.38, -0.72], "O239": [-2.01, -1.03, -1.37], "Si221": [-0.38, 2.59, -0.74], "O204": [1.07, 2.21, -1.29], "N14": [-2.54, 0.33, 1.09], "O180": [0.28, -0.1, -2.79], "O268": [-1.8, 1.85, -1.16], "N5": [-0.37, 2.63, 1.07], "Ga18": [0.05, -2.31, 1.8], "Ga22": [2.4, 0.06, 1.71], "Al231": [-1.46, -2.64, -0.92]}}, "change of HSE06's formation energy in a cell of twice the area, eV": 0.0}, {"charge": "−2", "formation_energy_eV": {"HSE06": 5.02, "HISS": 5.4, "r²SCAN": 3.64}, "in_HSE06": {"net_spin_moment_mu_B": 0, "atoms": [{"atom": "O276", "bonds_angstrom": {"Si269": 1.593, "Si221": 1.893, "Ga19": 2.088}, "bond_angles_degrees": [95.1, 123.6, 139.1], "iao_charge": -0.88}, {"atom": "N4", "bonds_angstrom": {"Ga18": 1.846, "Ga22": 1.859, "Ga19": 1.87, "Ga49": 2.124}, "bond_angles_degrees": [92.7, 94.0, 94.7, 116.5, 118.0, 124.1], "iao_charge": -0.93, "iao_charge_in_the_clean_stack": -0.87}, {"atom": "Si269", "bonds_angstrom": {"O180": 1.563, "O276": 1.593, "O273": 1.636, "O210": 1.64}, "bond_angles_degrees": [102.6, 103.8, 108.3, 109.5, 114.9, 116.5], "iao_charge": 1.8, "iao_charge_in_the_clean_stack": 1.7}, {"atom": "Al184", "bonds_angstrom": {"O191": 1.747, "O207": 1.779, "O188": 1.852, "N10": 1.874}, "bond_angles_degrees": [99.6, 102.8, 104.2, 109.2, 110.3, 130.0], "iao_charge": 1.27, "iao_charge_in_the_clean_stack": 1.26}, {"atom": "O251", "bonds_angstrom": {"Si169": 1.676, "Al230": 1.795}, "bond_angles_degrees": [131.5], "iao_charge": -0.91, "iao_charge_in_the_clean_stack": -0.9}, {"atom": "Al223", "bonds_angstrom": {"O202": 1.743, "O236": 1.748, "O254": 1.793, "O186": 1.809}, "bond_angles_degrees": [87.9, 98.9, 107.6, 107.6, 124.6, 128.9], "iao_charge": 1.39, "iao_charge_in_the_clean_stack": 1.37}, {"atom": "O233", "bonds_angstrom": {"Si205": 1.61, "Al230": 1.751}, "bond_angles_degrees": [150.3], "iao_charge": -0.9, "iao_charge_in_the_clean_stack": -0.86}, {"atom": "O239", "bonds_angstrom": {"Si262": 1.61, "Al231": 1.76}, "bond_angles_degrees": [142.7], "iao_charge": -0.94, "iao_charge_in_the_clean_stack": -0.89}], "new_bonds_angstrom": {"N4–Ga49": 2.12, "Ga19–O276": 2.09, "Si221–O276": 1.89, "Si269–O276": 1.59}, "broken_bonds_angstrom": {"N4–Si269": 3.18, "Al184–O251": 2.47, "Al223–O233": 2.68, "O239–Si269": 2.52}, "largest_move_of_a_host_atom_angstrom": {"within 5 Å": 1.03, "beyond": 0.53}, "localised_orbitals": [{"eV": 1.35, "spin": "both", "filling": 1.0, "share_on_the_near_atoms": 0.61, "largest_shares": {"N4": 0.48, "N37": 0.08, "N33": 0.07}}], "included_correction_for_periodic_images_eV": 0.4, "near_atoms_angstrom": {"O276": [-0.19, 0.61, -0.34], "Si269": [0.55, -0.42, -1.3], "Ga19": [-0.74, 0.79, 1.67], "N4": [0.58, -0.52, 1.87], "O210": [0.35, -2.01, -0.96], "O273": [2.14, -0.18, -0.98], "O239": [-1.91, -0.97, -1.32], "Si221": [-0.38, 2.46, -0.73], "Si262": [-2.51, 0.4, -0.73], "N14": [-2.55, 0.33, 1.07], "O180": [0.32, -0.18, -2.83], "N5": [-0.37, 2.63, 1.09], "Ga22": [2.35, 0.04, 1.73], "Ga18": [0.06, -2.29, 1.84], "O268": [-1.94, 1.89, -1.15], "O204": [1.14, 2.36, -1.36], "Al231": [-1.44, -2.6, -0.86], "Ga49": [0.54, -0.45, 3.99], "O207": [-3.12, -3.23, -1.33], "O236": [2.96, 1.24, -3.49], "O186": [3.58, 3.07, -1.6], "Si169": [-3.47, -2.88, -2.94], "Al223": [3.43, 2.92, -3.39], "Al184": [-3.82, -4.81, -0.9], "O202": [2.31, 3.84, -4.37], "Si205": [4.97, 3.84, -1.08], "N10": [-3.86, -5.02, 0.96], "O188": [-3.05, 5.46, -1.63], "O251": [-4.09, -4.39, -3.32], "O191": [-5.53, -4.62, -1.21], "O254": [4.67, 3.22, -4.66], "O233": [5.06, 4.79, -2.37], "Al230": [5.76, -5.1, -3.09]}}, "change of HSE06's formation energy in a cell of twice the area, eV": 0.05}], "agreement_of_the_functionals": {"formation_energies_of_one_sign": "5 of 5"}, "run_times": ["r²SCAN relaxation in our DFT code (275 atoms): 123 s on 16 vCPUs (AMD EPYC).", "search of the defect's forms with the learned potential PET-MAD, 2 runs (276 atoms): 664 to 738 s each on 16 vCPUs (AMD EPYC).", "r²SCAN single point with a search for lower states in our DFT code (275 atoms): 134 s on 16 vCPUs (AMD EPYC).", "r²SCAN rough single points on the proposed forms in our DFT code, 4 runs (276 atoms): 81 to 236 s each on 16 vCPUs (Intel Xeon).", "r²SCAN relaxation in our DFT code, 35 runs (275 to 276 atoms): 11 to 36 s each on one H100.", "relaxations with a learned potential, and not DFT, 10 runs (276 atoms): 9 to 23 s each on one shared H100.", "r²SCAN single point with a search for lower states in our DFT code, 5 runs (276 atoms): 15 to 20 s each on one H100.", "HSE06 relaxation in our DFT code (275 atoms): 426 s on 16 vCPUs (AMD EPYC).", "HSE06 single point with a search for lower states in our DFT code (275 atoms): 43 s on one H200.", "HSE06 relaxation in our DFT code, 10 runs (276 to 551 atoms): 20 to 107 s each on one H100.", "HSE06 single point with a search for lower states in our DFT code, 9 runs (276 atoms): 39 to 88 s each on one H100.", "HISS single point with a search for lower states in our DFT code, 6 runs (275 to 276 atoms): 55 to 75 s each on one H100.", "TASK single point with a search for lower states in our DFT code, 5 runs (276 atoms): 15 to 22 s each on one H100.", "TASK single point with a search for lower states in our DFT code (275 atoms): 131 s on 16 vCPUs (AMD EPYC).", "HSE06 relaxation in our DFT code (550 atoms): 34 s on one H200."]}